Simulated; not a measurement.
{"material": "amorphous SiO₂/largely crystalline HfO₂ with an oxide layer of 75% Ta and 25% V", "family": "dipole layers between amorphous silica and largely crystalline hafnia", "design": {"dopant": "Ta", "codopant": "V", "share": 25}, "added_cations_1e14_per_cm2": {"Ta": 5.44, "V": 1.81}, "method": "Learned potentials made this structure. NEP89 quenched the two films, and PET-MAD relaxed them, and then, with every mass set to 25 u, melted the middle of the stack at 5000 K, held it at 3200 K for 4.5 ps, cooled it to 1400 K in 9 ps and then to 100 K, and relaxed it. r²SCAN at 500 eV (PAW, Γ point, dipole correction) then relaxed it for up to 12 steps, towards 0.12 eV/Å. Atoms tagged 0 stayed where the potentials put them, and those tagged 2 moved as one body. The undoped stacks' and crystalline oxides' values were calculated beforehand in the DFT code, with the same PAW files. A threshold shift is the vacuum step of a blank, which is the same stack with a layer of HfO₂, less this stack's.", "check_against_measurements": "This method missed its check: for six elements, differences between mean shifts were 0.32 V off, where 0.25 was allowed and predicting no change gives 0.44. That supports a large change's direction, and not its size. The other quantities are unchecked. No measured shift was compared for V.", "limits": "There is no silicon channel, gate metal or fixed charge, and the layer was put at the interface by hand. The potentials have no explicit long-range electrostatics. PET-MAD's energies favour large dipoles more than r²SCAN's do, so it probably exaggerates differences between layers. The slab's free faces can set its gap. The melt's height is fixed by an assumed volume for each oxide, which the added thickness mostly repeats.", "note": "This is one small glass. Its step scatters from glass to glass by 0.6 to 1.2 V, depending on the layer, so only the mean of many is a prediction. A state's shares are as the DFT code divides it among the atoms, and another division would give other shares.", "zero_of_the_shifts": "The blank only adds HfO₂ to HfO₂, which should shift nothing, yet its vacuum step lies 0.26 ± 0.05 V from that of the stack with no layer, for an unknown cause. So the zero of these shifts is unsure by about that much, and those from the blank were mostly more negative than the measured ones. This layer's mean shift is negative from the blank and positive from the stack with no layer, so the calculation doesn't show which way it moves a threshold.", "threshold_shift_of_all_cells_V": {"mean": -0.199, "standard_error": 0.051, "cells": 126, "mean_from_the_stack_with_no_layer": 0.058}, "r2SCAN": {"vacuum_step_hafnia_less_silica_eV": -2.439, "slab_gap_eV": 2.233, "highest_filled_state_shares": {"O": 0.95, "Si": 0.04, "Hf": 0.0, "Ta": 0.01, "V": 0.0}, "lowest_empty_state_shares": {"O": 0.28, "Si": 0.0, "Hf": 0.02, "Ta": 0.05, "V": 0.65}, "threshold_shift_V": 1.488, "largest_force_left_eV_per_angstrom": 0.071, "dopants": {"Ta": {"effective_coordination_number": 4.84, "oxygen_bond_angstrom": 1.918, "share_of_its_oxygens_on_Si": 0.26, "share_of_its_oxygens_on_Hf": 0.3}, "V": {"effective_coordination_number": 3.63, "oxygen_bond_angstrom": 1.701, "share_of_its_oxygens_on_Si": 0.0, "share_of_its_oxygens_on_Hf": 0.38}}, "Si_O_Si_bridges": 46, "oxygens_on_one_Si": 5, "O_O_bonds": 0}, "structure_from_the_learned_potentials": {"cell_angstrom": [10.5, 10.5, 30.0], "elements": "O O O O Si O O Si O O O Si O O Si O O Si O O O O O O O O O O Si O Si O Si O O Si O Si O O O O Si O Si O O Si O O Si Si Si O O Si O O O O O Si Si O Si Si O Si Si Si O O O O O O O O O O Hf Hf Hf Hf Hf O Hf O O Hf Hf O O O O O O O O Hf O O O Hf Hf O Hf O O Hf Hf O Hf O O Hf O O O O O O Hf O O Hf Hf Hf O O Hf Hf Hf O Hf O O O O O O O O O O Ta V O O Ta O O O Ta O O O Ta O O O O O O V Ta O Ta O O O O", "tags": "0100001010110000100011001011011001110111011010101010100011111110001101102121212122212111221212222211221212211112222121111221121121112222111112211111111111111111111111111111", "positions_angstrom": [[1.927, 1.31, 7.78], [9.041, 7.633, 12.148], [3.949, 4.829, 6.008], [0.362, 1.265, 5.659], [1.901, 1.433, 6.147], [4.692, 8.739, 5.524], [6.895, 6.281, 12.19], [2.369, 4.428, 6.138], [0.993, 1.353, 12.211], [0.579, 6.617, 7.582], [1.038, 6.473, 11.799], [5.525, 5.211, 12.02], [9.398, 4.539, 7.359], [5.057, 4.369, 8.209], [8.849, 8.543, 6.204], [2.846, 0.21, 5.632], [1.126, 9.114, 12.072], [0.757, 1.27, 8.896], [10.086, 7.746, 5.483], [2.122, 8.178, 6.003], [9.367, 10.337, 12.169], [9.339, 5.035, 11.842], [7.41, 8.107, 5.571], [7.438, 3.297, 8.585], [5.422, 2.323, 9.776], [5.612, 6.641, 6.818], [5.079, 7.903, 9.637], [2.674, 7.888, 10.403], [5.364, 5.053, 6.778], [1.354, 3.924, 11.865], [4.811, 2.332, 13.283], [6.166, 9.104, 7.642], [8.04, 3.655, 7.108], [3.29, 2.429, 13.954], [0.263, 5.118, 9.687], [8.99, 8.01, 9.377], [9.86, 1.13, 8.091], [0.402, 10.476, 11.604], [4.944, 1.163, 12.167], [0.731, 2.574, 9.829], [2.357, 2.89, 5.585], [8.142, 9.129, 10.247], [8.365, 6.29, 11.482], [6.804, 4.389, 6.297], [1.604, 2.479, 11.2], [1.598, 4.3, 7.594], [3.046, 1.97, 10.7], [5.981, 8.136, 6.335], [7.084, 9.078, 12.905], [1.528, 5.65, 5.384], [4.538, 1.305, 10.602], [9.491, 1.085, 6.504], [6.06, 3.717, 9.338], [8.904, 10.156, 6.052], [3.611, 9.394, 7.83], [0.962, 7.053, 6.065], [5.186, 3.738, 12.652], [0.051, 8.038, 9.862], [8.36, 6.575, 9.865], [0.723, 0.069, 9.996], [6.347, 4.594, 10.636], [8.332, 9.091, 11.893], [4.158, 7.492, 10.915], [8.875, 8.168, 7.778], [4.966, 9.235, 8.721], [0.256, 5.11, 8.097], [4.28, 5.908, 11.196], [0.384, 5.096, 11.296], [3.306, 9.262, 6.231], [1.189, 7.871, 11.014], [4.777, 10.423, 9.817], [8.444, 2.309, 6.284], [2.58, 6.589, 24.554], [2.566, 2.382, 20.833], [2.575, 1.34, 24.557], [6.244, 2.316, 20.494], [6.077, 9.029, 24.613], [7.858, 4.766, 19.137], [4.324, 1.379, 22.603], [4.282, 1.816, 19.118], [9.578, 5.218, 23.083], [4.328, 2.632, 24.187], [0.829, 7.881, 24.185], [9.551, 6.052, 19.176], [7.826, 7.882, 24.184], [10.216, 9.106, 16.186], [0.834, 8.722, 20.637], [9.769, 1.194, 17.323], [7.827, 1.382, 22.602], [0.828, 2.631, 24.186], [0.823, 3.478, 20.566], [2.578, 9.029, 24.616], [9.395, 2.385, 20.465], [0.829, 4.103, 22.797], [0.824, 1.38, 22.601], [2.578, 3.78, 24.614], [9.576, 6.586, 24.555], [7.825, 6.631, 22.6], [6.13, 7.676, 20.799], [2.516, 0.856, 19.286], [6.076, 6.588, 24.555], [9.578, 3.777, 24.608], [0.812, 9.965, 19.073], [2.58, 10.468, 23.088], [9.717, 0.78, 19.308], [6.077, 1.339, 24.557], [6.077, 5.218, 23.084], [0.806, 4.816, 19.078], [7.83, 7.364, 19.042], [7.856, 8.768, 20.531], [4.369, 3.223, 20.674], [7.827, 9.354, 22.797], [6.078, 10.468, 23.087], [9.578, 9.026, 24.608], [6.078, 3.78, 24.612], [7.796, 3.562, 20.692], [4.325, 6.629, 22.598], [3.478, 0.027, 14.964], [9.685, 7.616, 20.56], [5.975, 4.833, 20.952], [4.399, 9.691, 18.735], [4.327, 4.102, 22.797], [4.327, 7.88, 24.185], [9.598, 4.871, 21.001], [2.484, 7.608, 20.566], [7.828, 2.632, 24.186], [6.024, 0.747, 19.034], [6.222, 6.178, 19.339], [4.328, 9.352, 22.798], [2.665, 10.102, 20.935], [2.57, 6.027, 19.252], [4.351, 8.621, 20.503], [9.579, 10.467, 23.085], [0.831, 9.354, 22.798], [2.578, 5.217, 23.085], [7.827, 4.104, 22.796], [5.996, 10.132, 20.871], [4.38, 7.005, 19.152], [7.66, 3.827, 15.678], [9.606, 10.099, 21.021], [2.575, 4.896, 20.969], [9.578, 1.335, 24.558], [0.826, 6.628, 22.6], [0.906, 2.024, 19.108], [0.685, 1.212, 14.909], [4.181, 9.694, 16.515], [0.999, 7.927, 16.823], [0.841, 7.261, 18.526], [5.127, 3.514, 16.482], [9.728, 0.359, 15.766], [0.992, 6.774, 15.774], [5.755, 1.912, 14.507], [6.215, 5.973, 17.29], [5.853, 7.72, 13.714], [2.721, 0.659, 17.17], [4.647, 8.245, 12.283], [7.409, 6.949, 14.846], [2.46, 1.584, 15.427], [4.022, 4.355, 18.977], [5.123, 8.516, 15.354], [8.01, 0.89, 15.345], [5.582, 0.487, 16.89], [7.913, 10.212, 19.076], [9.178, 6.03, 17.128], [3.729, 4.118, 17.211], [7.637, 5.694, 16.172], [5.123, 6.022, 13.599], [6.716, 2.214, 16.117], [2.619, 8.533, 16.848], [3.157, 5.657, 17.072], [2.426, 3.139, 16.574], [7.163, 2.106, 17.964]]}, "structure_after_r2SCAN": {"cell_angstrom": [10.5, 10.5, 30.0], "elements": "O O O O Si O O Si O O O Si O O Si O O Si O O O O O O O O O O Si O Si O Si O O Si O Si O O O O Si O Si O O Si O O Si Si Si O O Si O O O O O Si Si O Si Si O Si Si Si O O O O O O O O O O Hf Hf Hf Hf Hf O Hf O O Hf Hf O O O O O O O O Hf O O O Hf Hf O Hf O O Hf Hf O Hf O O Hf O O O O O O Hf O O Hf Hf Hf O O Hf Hf Hf O Hf O O O O O O O O O O Ta V O O Ta O O O Ta O O O Ta O O O O O O V Ta O Ta O O O O", "tags": "0100001010110000100011001011011001110111011010101010100011111110001101102121212122212111221212222211221212211112222121111221121121112222111112211111111111111111111111111111", "positions_angstrom": [[1.927, 1.31, 7.78], [9.088, 7.652, 12.149], [3.949, 4.829, 6.008], [0.362, 1.265, 5.659], [1.901, 1.433, 6.147], [4.692, 8.739, 5.524], [6.916, 6.33, 12.127], [2.369, 4.428, 6.138], [1.05, 1.367, 12.185], [0.579, 6.617, 7.582], [1.073, 6.486, 11.793], [5.567, 5.218, 11.972], [9.398, 4.539, 7.359], [5.057, 4.369, 8.209], [8.849, 8.543, 6.204], [2.846, 0.21, 5.632], [1.193, 9.12, 12.061], [0.757, 1.27, 8.896], [10.086, 7.746, 5.483], [2.122, 8.178, 6.003], [9.456, 10.323, 12.266], [9.363, 5.063, 11.847], [7.41, 8.107, 5.571], [7.438, 3.297, 8.585], [5.439, 2.342, 9.775], [5.612, 6.641, 6.818], [5.117, 7.904, 9.634], [2.708, 7.891, 10.377], [5.364, 5.053, 6.778], [1.377, 3.938, 11.85], [4.901, 2.326, 13.201], [6.166, 9.104, 7.642], [8.04, 3.655, 7.108], [3.386, 2.45, 13.86], [0.271, 5.125, 9.689], [9.039, 8.041, 9.368], [9.86, 1.13, 8.091], [0.464, 10.482, 11.604], [4.973, 1.139, 12.114], [0.73, 2.577, 9.823], [2.357, 2.89, 5.585], [8.239, 9.187, 10.255], [8.406, 6.322, 11.466], [6.804, 4.389, 6.297], [1.63, 2.503, 11.17], [1.598, 4.3, 7.594], [3.067, 1.994, 10.666], [5.981, 8.136, 6.335], [7.121, 9.099, 12.866], [1.528, 5.65, 5.384], [4.548, 1.313, 10.563], [9.491, 1.085, 6.504], [6.07, 3.728, 9.322], [8.904, 10.156, 6.052], [3.611, 9.394, 7.83], [0.962, 7.053, 6.065], [5.285, 3.73, 12.59], [0.1, 8.05, 9.846], [8.395, 6.619, 9.862], [0.727, 0.068, 9.995], [6.388, 4.635, 10.592], [8.394, 9.113, 11.894], [4.182, 7.482, 10.89], [8.875, 8.168, 7.778], [4.966, 9.235, 8.721], [0.256, 5.11, 8.097], [4.296, 5.9, 11.176], [0.408, 5.113, 11.291], [3.306, 9.262, 6.231], [1.23, 7.877, 10.997], [4.785, 10.43, 9.796], [8.444, 2.309, 6.284], [2.696, 6.555, 24.326], [2.648, 2.349, 20.622], [2.692, 1.306, 24.328], [6.369, 2.286, 20.293], [6.194, 8.995, 24.384], [7.999, 4.735, 18.894], [4.441, 1.345, 22.374], [4.402, 1.723, 18.986], [9.695, 5.184, 22.854], [4.444, 2.598, 23.958], [0.945, 7.847, 23.956], [9.699, 6.032, 18.924], [7.943, 7.848, 23.956], [10.317, 8.879, 15.791], [0.958, 8.709, 20.442], [9.946, 0.842, 17.048], [7.943, 1.348, 22.373], [0.944, 2.597, 23.957], [0.917, 3.445, 20.333], [2.695, 8.996, 24.388], [9.496, 2.345, 20.228], [0.946, 4.069, 22.568], [0.94, 1.346, 22.372], [2.695, 3.746, 24.386], [9.693, 6.552, 24.326], [7.941, 6.597, 22.371], [6.261, 7.634, 20.592], [2.595, 0.834, 19.094], [6.192, 6.554, 24.326], [9.694, 3.743, 24.379], [0.926, 9.936, 18.886], [2.697, 10.434, 22.859], [9.804, 0.734, 19.048], [6.194, 1.305, 24.328], [6.194, 5.184, 22.855], [0.924, 4.772, 18.852], [7.964, 7.33, 18.83], [7.986, 8.714, 20.323], [4.471, 3.164, 20.471], [7.944, 9.32, 22.568], [6.194, 10.434, 22.858], [9.695, 8.992, 24.379], [6.195, 3.746, 24.383], [7.919, 3.534, 20.447], [4.442, 6.595, 22.369], [3.661, 0.043, 14.826], [9.835, 7.578, 20.324], [6.092, 4.795, 20.719], [4.531, 9.599, 18.524], [4.444, 4.068, 22.569], [4.444, 7.846, 23.956], [9.714, 4.838, 20.774], [2.583, 7.571, 20.321], [7.945, 2.598, 23.957], [6.167, 0.71, 18.849], [6.367, 6.143, 19.117], [4.444, 9.318, 22.569], [2.789, 10.06, 20.732], [2.682, 5.991, 19.005], [4.471, 8.556, 20.3], [9.696, 10.434, 22.856], [0.948, 9.32, 22.57], [2.695, 5.183, 22.856], [7.944, 4.07, 22.567], [6.101, 10.089, 20.67], [4.508, 6.93, 18.979], [7.814, 3.764, 15.523], [9.72, 10.074, 20.798], [2.688, 4.868, 20.749], [9.694, 1.302, 24.329], [0.943, 6.595, 22.372], [0.986, 1.998, 18.87], [0.827, 1.105, 14.744], [4.295, 9.671, 16.395], [1.116, 7.774, 16.484], [0.978, 7.193, 18.224], [5.305, 3.415, 16.402], [9.846, 0.152, 15.416], [1.212, 6.574, 15.485], [5.879, 1.897, 14.389], [6.344, 5.908, 17.091], [5.918, 7.697, 13.637], [2.851, 0.628, 17.028], [4.668, 8.23, 12.266], [7.527, 6.901, 14.688], [2.57, 1.541, 15.289], [4.065, 4.26, 18.76], [5.269, 8.475, 15.309], [8.143, 0.838, 15.146], [5.716, 0.491, 16.743], [8.015, 10.13, 18.884], [9.327, 6.037, 16.899], [3.877, 4.102, 16.992], [7.777, 5.635, 15.981], [5.184, 5.994, 13.56], [6.899, 2.134, 15.961], [2.681, 8.511, 16.548], [3.339, 5.663, 16.862], [2.563, 3.112, 16.442], [7.419, 2.013, 17.824]]}, "run_times": ["melt and quench of 2 cells with the learned potential PET-MAD, 64 runs (172 atoms): 2,149 to 5,078 s each on 4 vCPUs (AMD EPYC, Intel Xeon).", "r²SCAN relaxation, 128 runs (172 atoms): 144 to 738 s each on 16 vCPUs (AMD EPYC, Intel Xeon).", "HSE06 single point, 4 runs (172 atoms): 580 to 1,245 s each on 16 vCPUs (AMD EPYC, Intel Xeon)."]}